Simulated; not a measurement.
{"formula": "CuPt3O8", "space_group": "R-3m", "property": "relaxed structure and formation energy", "method": {"name": "r²SCAN+rVV10", "program": "our DFT code", "known_error": "On layered crystals in our tests, it missed measured formation enthalpies by 0.08 eV per atom and volumes by 1.9% on average. Its competing phases and elements may have used one too. Put on one zero, their energies agreed within 0.13 meV per atom in nine of ten, but about one magnetic run in fifty ended in another state."}, "notes": ["A learned potential took the relaxation's first steps, and DFT finished it. No distortion of lower symmetry was looked for, except any that an order of spins or orbitals brings, so the crystal may be unstable against one.", "The values with spin–orbit coupling rest on a further run, with no atom moved and the spins started along c. All the others leave it out. In our tests on six compounds, our DFT code and VASP differed by 0.01 eV per atom on average in the coupling's effect on the formation energy.", "The hull is built from a list of measured and predicted phases of these elements, in the same method. Most of those were relaxed by a learned potential and then loosely by DFT, which in a few left the potential's cell as it was.", "In our tests the cohesive energies of 22 transition metals missed by 0.4 eV per atom on average, and a compound carries its elements' errors in proportion.", "A label such as O1 counts that element's sites, in the structure's order.", "The formation energy is relative to fcc Cu, fcc Pt and O₂ molecules.", "Our list of phases has no other structure of this formula, so none was compared.", "r²SCAN binds monovalent Cu in oxides too weakly against divalent Cu and the metal, by about 0.1 eV for each Cu atom in our test against measurement. So it makes Cu₂O unstable against CuO and Cu, though the real one is stable.", "Its two gaps alone don't show whether spin–orbit coupling has inverted the bands.", "Without a U, r²SCAN+rVV10 can turn an insulating oxide or halide with moments into a metal.", "r²SCAN+rVV10 can give a metal moments that are too large, or that the real one lacks, and can choose the wrong order."], "caution": "Some of these results are doubtful; see the notes after them.", "values": {"formation_energy_eV_per_atom": -0.533, "energy_above_hull_meV_per_atom": 113, "cohesive_energy_eV_per_atom": 4.31, "band_gap_eV": 0.0, "states_at_fermi_level_per_eV_per_atom": 0.04, "unenhanced_sommerfeld_coefficient_mJ_per_K2_per_mol_of_atoms": 0.09, "density_g_per_cm3": 9.33, "volume_Å3_per_atom": 11.52, "magnetic_order": "antiferromagnetic", "kind_of_order_is_decided_in_this_method": true, "net_moment_μB_per_formula_unit": 0.0, "formation_energy_with_spin_orbit_eV_per_atom": -0.557, "band_gap_with_spin_orbit_eV": 0.07, "dimensions_of_bonding": 2, "is_polar": false, "nearest_neighbours_Å": {"Pt–O": 1.99, "Cu–O": 2.03}, "neighbours": {"Cu": "6 O at 2.03 Å [CuO₆ octahedron, angles 79 to 101°]", "Pt": "6 O (4 at 1.99 and 2 at 2.02 Å) [PtO₆ octahedron, angles 80 to 100°]", "O1": "3 Pt at 2.02 Å", "O2": "2 Pt at 1.99 Å and 1 Cu at 2.03 Å"}, "shortest_distances_of_other_pairs_Å": {"Cu–Pt": 3.07, "Pt–Pt": 3.07}, "lowest_mixture_of_other_formulas": [{"formula": "PtO2", "space_group": "Pnnm", "share_of_atoms": 0.75, "formation_energy_eV_per_atom": -0.671, "structure_is_from": "the Materials Project"}, {"formula": "Cu3O4", "space_group": "P2_1/c", "share_of_atoms": 0.194, "formation_energy_eV_per_atom": -0.712, "structure_is_by_analogy": true}, {"formula": "O2", "space_group": "C2/m", "share_of_atoms": 0.056, "formation_energy_eV_per_atom": -0.068, "structure_is_from": "the Materials Project"}], "energy_above_that_mixture_meV_per_atom": 113}, "structure": {"cell": {"a": 6.148, "c": 12.673}, "sites": [["Cu", "3a", 0, 0, 0], ["Pt", "9e", 0.5, 0, 0], ["O", "6c", 0, 0, 0.257], ["O", "18h", 0.1643, 0.8357, 0.5932]], "relaxed_in": "r²SCAN+rVV10", "before_relaxation": {"source": "a calculated one from the Alexandria database", "space_group": "R-3m", "cell": {"a": 6.251, "c": 14.293}, "sites": [["Cu", "3a", 0, 0, 0], ["Pt", "9e", 0.5, 0, 0], ["O", "6c", 0, 0, 0.265], ["O", "18h", 0.1663, 0.8337, 0.6016]]}}, "notes_on_the_results": {"notes": ["The states at the Fermi level are averaged over about 0.1 eV. Its bands overlap so little that this average may be what gives it most of them, so they and the Sommerfeld coefficient are only rough.", "Through its 6 O, Cu shares edges with 6 Pt. Through its 6 O, Pt shares edges with 2 Cu and 4 Pt.", "The strongest bonds, judged by their lengths, form layers, and the shortest contact between those is O–O at 2.94 Å.", "Any gap is under 0.05 eV, as the valence and conduction bands touch or nearly do. They are at most 0.01 eV apart."]}, "run_times": {"relaxation_and_ground_state": ["The learned potential PET-MAD, first guess at the structure, which DFT may not use (12 atoms): 10 s on 4 vCPUs (Intel Xeon).", "Our DFT code, r²SCAN+rVV10 single point, 5 runs (12 atoms): from 8 s (6×6×6 k-mesh, light settings) to 17 s (6×6×6 k-mesh, spin-polarised, light settings) on 4 vCPUs (AMD EPYC), summing to 66 s.", "Our DFT code, r²SCAN+rVV10 single point, 13 runs (spin-polarised, light settings): from 6 s (12 atoms, 243 k-points) to 20 s (24 atoms, 108 k-points) on 16 vCPUs (AMD EPYC), summing to 2.5 min.", "Our DFT code, r²SCAN+rVV10 relaxation, 3 runs (spin-polarised): from 12 s (12 atoms, 676 k-points, 2 steps) to 26 s (24 atoms, 338 k-points, 6 steps) on 16 vCPUs (AMD EPYC), summing to 56 s.", "Our DFT code, r²SCAN+rVV10 single point with band energies, 5 runs (24 atoms, 338 k-points, spin-polarised): from 15 s (bands at 11 k-points) to 69 s (bands at 307 k-points) on 16 vCPUs (AMD EPYC), summing to 2.6 min.", "Our DFT code, r²SCAN+rVV10 single point with density of states (24 atoms, 108 k-points, 864-point k-mesh for the density of states, spin-polarised): 39 s on 16 vCPUs (AMD EPYC).", "Our DFT code, r²SCAN+rVV10+SOC single point with density of states (24 atoms, 108 k-points, 864-point k-mesh for the density of states): 5.9 min on 16 vCPUs (AMD EPYC).", "Our DFT code, r²SCAN+rVV10+SOC single point with band energies, 2 runs (24 atoms, 108 k-points): 2.6 min (bands at 9 k-points) and 7.5 min (with a search for the band edges over many further k-points) on 16 vCPUs (AMD EPYC).", "Together these used 6.1 vCPU-hours."]}}